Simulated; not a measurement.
{"series": "surface segregation, as the face changes (dopant: Ge; its sublattice: cation sites; crystal: GaN; cover: H)", "what_changes": "the face", "about": "These values are gathered from the members' own records, and the series may have further members that aren't given here. A pair of members is compared in the methods that have both. The methods disagree on it if two put it in opposite orders, each by more than any stated margin, and it's otherwise too close to tell if one is within that margin. Signs are counted likewise. A percentage is null where the mean size is within the margin. Agreement between methods doesn't show that they're right.", "quantities": [{"quantity": "the segregation energy from a deep layer to the lowest site in the outermost layer of the atoms that it replaces, with any cover left in place, in eV", "methods_and_checks": ["Plane-wave PAW DFT on slabs in the DFT code, with no zero-point terms. The structures were relaxed with r²SCAN+rVV10, and any other method is a single point on those. This sort of step missed our check against measurements. Against 6 measured segregation enthalpies on Si(001) and Ge(001), r²SCAN+rVV10 was off by 0.29 eV on average (53% of their mean size), and too low in 4. On the same structures the error was 0.30 eV (53%) in HSE06-D3(BJ), 0.26 eV (47%) in rev-vdW-DF2, 0.28 eV (51%) in RPBE. Of 9 differences over 0.3 eV between those cases, r²SCAN+rVV10 had the right sign in 8, and was off by 0.39 eV (72%) on average. The references are all one laboratory's, from growth that may not have reached equilibrium, and no compound was checked. RPBE has no dispersion term, so can put a state that dispersion binds, as it does a large adsorbed molecule, far too high. The methods' agreement is therefore also counted without it. "], "members": [{"member": "(000-1), with one top atom in four uncovered", "note": "Its own record lists a doubt. The program warned of one of its states in HSE06-D3(BJ) and RPBE.", "r²SCAN+rVV10": -0.04, "HSE06-D3(BJ)": -0.06, "rev-vdW-DF2": -0.06, "RPBE": -0.03}, {"member": "(0001), with one top atom in four uncovered", "note": "Its own record lists a doubt. Its deep reference's carrier is trapped far from the dopant, so the value depends on that depth.", "r²SCAN+rVV10": -1.04, "HSE06-D3(BJ)": -1.09, "rev-vdW-DF2": -0.92, "RPBE": -0.88}, {"member": "(0001)-2×2 with N adatoms", "note": "Its own record lists a doubt.", "r²SCAN+rVV10": -0.55, "HSE06-D3(BJ)": -0.62, "rev-vdW-DF2": -0.48, "RPBE": -0.43}], "agreement": {"margin": 0.03, "all methods but RPBE": {"on_each_member's_sign": {"agree": 3, "disagree": 0}, "on_each_pair's_order": {"agree": 3, "disagree": 0}}, "all methods": {"on_each_member's_sign": {"agree": 2, "disagree": 0, "too_close_to_tell": 1}, "on_each_pair's_order": {"agree": 3, "disagree": 0}}, "HSE06-D3(BJ) against r²SCAN+rVV10": {"on_each_member's_sign": {"agree": 3, "disagree": 0}, "on_each_pair's_order": {"agree": 3, "disagree": 0}, "mean_difference": -0.0467, "mean_absolute_difference_as_percent_of_the_mean_size": 8.6, "mean_absolute_difference_in_changes_between_members_as_percent_of_their_mean_size": 5.0}, "rev-vdW-DF2 against r²SCAN+rVV10": {"on_each_member's_sign": {"agree": 3, "disagree": 0}, "on_each_pair's_order": {"agree": 3, "disagree": 0}, "mean_difference": 0.0567, "mean_absolute_difference_as_percent_of_the_mean_size": 12.9, "mean_absolute_difference_in_changes_between_members_as_percent_of_their_mean_size": 14.0}, "RPBE against r²SCAN+rVV10": {"on_each_member's_sign": {"agree": 2, "disagree": 0, "too_close_to_tell": 1}, "on_each_pair's_order": {"agree": 3, "disagree": 0}, "mean_difference": 0.0967, "mean_absolute_difference_as_percent_of_the_mean_size": 17.8, "mean_absolute_difference_in_changes_between_members_as_percent_of_their_mean_size": 15.0}}}, {"quantity": "the segregation energy from a deep layer to the lowest site in the second outermost layer of the atoms that it replaces, with any cover left in place, in eV", "methods_and_checks": ["Plane-wave PAW DFT on slabs in the DFT code, with no zero-point terms. The structures were relaxed with r²SCAN+rVV10, and any other method is a single point on those. This sort of step missed our check against measurements. Against 6 measured segregation enthalpies on Si(001) and Ge(001), r²SCAN+rVV10 was off by 0.29 eV on average (53% of their mean size), and too low in 4. On the same structures the error was 0.30 eV (53%) in HSE06-D3(BJ), 0.26 eV (47%) in rev-vdW-DF2, 0.28 eV (51%) in RPBE. Of 9 differences over 0.3 eV between those cases, r²SCAN+rVV10 had the right sign in 8, and was off by 0.39 eV (72%) on average. The references are all one laboratory's, from growth that may not have reached equilibrium, and no compound was checked. RPBE has no dispersion term, so can put a state that dispersion binds, as it does a large adsorbed molecule, far too high. The methods' agreement is therefore also counted without it. "], "members": [{"member": "(000-1), with one top atom in four uncovered", "note": "Its own record lists a doubt. The program warned of one of its states in HSE06-D3(BJ).", "r²SCAN+rVV10": -0.02, "HSE06-D3(BJ)": -0.03, "rev-vdW-DF2": -0.04, "RPBE": -0.04}, {"member": "(0001), with one top atom in four uncovered", "note": "Its own record lists a doubt. Its deep reference's carrier is trapped far from the dopant, so the value depends on that depth.", "r²SCAN+rVV10": -0.44, "HSE06-D3(BJ)": -0.49, "rev-vdW-DF2": -0.38, "RPBE": -0.35}, {"member": "(0001)-2×2 with N adatoms", "note": "Its own record lists a doubt.", "r²SCAN+rVV10": -0.27, "HSE06-D3(BJ)": -0.3, "rev-vdW-DF2": -0.23, "RPBE": -0.2}], "agreement": {"margin": 0.03, "all methods but RPBE": {"on_each_member's_sign": {"agree": 2, "disagree": 0, "too_close_to_tell": 1}, "on_each_pair's_order": {"agree": 3, "disagree": 0}}, "all methods": {"on_each_member's_sign": {"agree": 2, "disagree": 0, "too_close_to_tell": 1}, "on_each_pair's_order": {"agree": 3, "disagree": 0}}, "HSE06-D3(BJ) against r²SCAN+rVV10": {"on_each_member's_sign": {"agree": 2, "disagree": 0, "too_close_to_tell": 1}, "on_each_pair's_order": {"agree": 3, "disagree": 0}, "mean_difference": -0.03, "mean_absolute_difference_as_percent_of_the_mean_size": 12.3, "mean_absolute_difference_in_changes_between_members_as_percent_of_their_mean_size": 9.5}, "rev-vdW-DF2 against r²SCAN+rVV10": {"on_each_member's_sign": {"agree": 2, "disagree": 0, "too_close_to_tell": 1}, "on_each_pair's_order": {"agree": 3, "disagree": 0}, "mean_difference": 0.0267, "mean_absolute_difference_as_percent_of_the_mean_size": 16.4, "mean_absolute_difference_in_changes_between_members_as_percent_of_their_mean_size": 19.0}, "RPBE against r²SCAN+rVV10": {"on_each_member's_sign": {"agree": 2, "disagree": 0, "too_close_to_tell": 1}, "on_each_pair's_order": {"agree": 3, "disagree": 0}, "mean_difference": 0.0467, "mean_absolute_difference_as_percent_of_the_mean_size": 24.7, "mean_absolute_difference_in_changes_between_members_as_percent_of_their_mean_size": 26.2}}}]}